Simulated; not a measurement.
{"formula": "SrPd4Al6", "space_group": "P-6m2", "property": "relaxed structure and formation energy", "method": {"name": "r²SCAN", "program": "dft", "known_error": "On alloys and other crystals with few anions or none in our tests, it missed measured formation enthalpies by 0.05 eV per atom and volumes by 1.5% on average. Its competing phases and elements may have used any of our builds. Put on one zero, their energies agreed within 0.13 meV per atom in nine of ten, but about one magnetic run in fifty ended in another state."}, "notes": ["A learned potential took the relaxation's first steps, and DFT finished it. No distortion of lower symmetry was looked for, except any that an order of spins or orbitals brings, so the crystal may be unstable against one.", "The hull is built from a list of measured and predicted phases of these elements, in the same method. Most of those were relaxed by a learned potential and then loosely by DFT, which in a few left the potential's cell as it was.", "In our tests the cohesive energies of 22 transition metals missed by 0.4 eV per atom on average, and a compound carries its elements' errors in proportion.", "The states at the Fermi level are averaged over about 0.1 eV.", "A label such as Pd1 counts that element's sites, in the structure's order.", "The formation energy is relative to fcc Sr (ferromagnetic in r²SCAN, unlike the real metal; the moments lower that metal by about 8 meV per Sr atom), fcc Pd (ferromagnetic in r²SCAN, unlike the real metal; the moments lower that metal by about 10 meV per Pd atom) and fcc Al.", "Our list of phases has no other structure of this formula, so none was compared."], "values": {"formation_energy_eV_per_atom": -0.744, "energy_above_hull_meV_per_atom": 34, "cohesive_energy_eV_per_atom": 4.36, "band_gap_eV": 0.0, "states_at_fermi_level_per_eV_per_atom": 0.29, "unenhanced_sommerfeld_coefficient_mJ_per_K2_per_mol_of_atoms": 0.69, "density_g_per_cm3": 5.93, "volume_Å3_per_atom": 17.18, "magnetic_order": "none", "dimensions_of_bonding": 3, "is_polar": false, "nearest_neighbours_Å": {"Pd–Al": 2.54, "Sr–Pd": 3.3}, "neighbours": {"Sr": "6 Pd at 3.30 Å and 12 Al (6 at 3.30 and 6 at 3.67 Å)", "Pd1": "9 Al (3 at 2.54 and 6 at 2.62 Å)", "Pd2": "6 Al (2 at 2.58 and 4 at 2.64 Å), 2 Pd at 2.82 Å and 2 Sr at 3.30 Å", "Al1": "5 Pd (1 at 2.54 and 4 at 2.64 Å), 6 Al (2 at 2.89 and 4 at 3.03 Å) and 2 Sr at 3.67 Å", "Al2": "4 Pd (2 at 2.58 and 2 at 2.62 Å), 6 Al (2 at 2.82 and 4 at 3.03 Å) and 2 Sr at 3.30 Å"}, "lowest_mixture_of_other_formulas": [{"formula": "Sr2Pd9Al16", "space_group": "Immm", "share_of_atoms": 0.491, "formation_energy_eV_per_atom": -0.74, "structure_is_by_analogy": true}, {"formula": "PdAl", "space_group": "P2_13", "share_of_atoms": 0.291, "formation_energy_eV_per_atom": -0.926, "structure_is_from": "the Materials Project"}, {"formula": "SrPdAl2", "space_group": "Cmcm", "share_of_atoms": 0.218, "formation_energy_eV_per_atom": -0.665, "structure_is_by_analogy": true}], "energy_above_that_mixture_meV_per_atom": 34}, "structure": {"cell": {"a": 7.282, "c": 4.115}, "sites": [["Sr", "1a", 0, 0, 0], ["Pd", "1c", "1/3", "2/3", 0], ["Pd", "3k", 0.7958, 0.2042, 0.5], ["Al", "3j", 0.5344, 0.4656, 0], ["Al", "3k", 0.2043, 0.7957, 0.5]], "relaxed_in": "r²SCAN", "before_relaxation": {"source": "a calculated one from the Alexandria database", "space_group": "P-6m2", "cell": {"a": 7.343, "c": 4.135}, "sites": [["Sr", "1a", 0, 0, 0], ["Pd", "1c", "1/3", "2/3", 0], ["Pd", "3k", 0.7967, 0.2033, 0.5], ["Al", "3j", 0.5347, 0.4653, 0], ["Al", "3k", 0.2033, 0.7967, 0.5]]}}, "notes_on_the_results": {"notes": ["The relaxed crystal is itself among the listed phases, one from Alexandria.", "No lower state came from starting with parallel spins."]}, "run_times": {"relaxation_and_ground_state": ["The learned potential PET-MAD, first guess at the structure, which DFT may not use (11 atoms): 19 s on 4 vCPUs (AMD EPYC).", "r²SCAN single point, 5 runs (11 atoms): from 9 s (225 k-points, light settings) to 21 s (588 k-points) on 4 vCPUs (AMD EPYC), summing to 83 s.", "r²SCAN relaxation (11 atoms, 225 k-points, 4 steps): 20 s on 4 vCPUs (AMD EPYC).", "r²SCAN relaxation (11 atoms, 588 k-points, 4 steps): 10 s on 16 vCPUs (AMD EPYC).", "r²SCAN single point with band energies (11 atoms, 360 k-points, bands at 120 k-points): 14 s on 16 vCPUs (AMD EPYC).", "Together these used 15 vCPU-minutes."]}}